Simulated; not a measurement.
{"formula": "SmAgPb", "space_group": "P6_3mc", "property": "Bader charges", "method": {"name": "r²SCAN, with Bader's analysis of the density", "program": "our DFT code", "known_error": "In our tests on ten compounds of lanthanides with 4f in the core, our DFT code's charge on the lanthanide was 0.03 to 0.08 e higher than VASP's, and no other element's differed by more."}, "notes": ["A Bader charge is not an oxidation state: in a salt it's usually smaller, and in an alloy it also counts how the atoms share the space.", "Our own script averages the atoms' charges, and gives any maximum of the density on a bond between two like atoms of a non-metal or metalloid to those atoms.", "Electrons between the atoms, as in an electride, count as an atom's unless the density has a maximum there.", "The values leave out spin–orbit coupling.", "The remaining notes are on the crystal's structure and ground state.", "Sm is calculated as trivalent, with its 4f electrons held in the core, so their moment and levels are left out. Its PAW file is pslibrary's, regenerated with an added f projector that was set by agreement with VASP.", "The ground state's values with spin–orbit coupling are our DFT code's without it, plus the changes that VASP finds in r²SCAN, since our DFT code can't add it with our PAW files that hold 4f electrons in the core."], "caution": "The crystal's structure or ground state is in some doubt; see the notes after the results.", "values": {"mean_charges_e": {"Sm": 1.5, "Ag": -0.65, "Pb": -0.85}, "mean_basin_volumes_Å3": {"Sm": 20.9, "Ag": 24.1, "Pb": 31.7}}, "structure": {"cell": {"a": 4.818, "c": 7.634}, "sites": [["Sm", "2a", 0, 0, 0], ["Ag", "2b", "1/3", "2/3", 0.1863], ["Pb", "2b", "1/3", "2/3", 0.7814]], "relaxed_in": "r²SCAN", "starting_structure": "a calculated one from the Materials Project"}, "ground_state": {"method": "r²SCAN", "program": "our DFT code", "energy_above_hull_meV_per_atom": 0, "magnetic_order_without_4f_moments": "none"}, "notes_on_the_results": {"notes": ["The remaining notes are on the crystal's structure and ground state.", "Learned potentials relaxed some other structures of this formula and put them higher, and DFT didn't calculate them, so one may still be lower."]}, "run_times": {"this_property": ["Our DFT code, r²SCAN single point with Bader charges (6 atoms, 700 k-points): 19 s on 4 vCPUs (AMD EPYC)."]}}